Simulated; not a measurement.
{"material": "amorphous SiO₂/largely crystalline HfO₂ with an oxide layer of 50% Be and 50% Ra", "family": "dipole layers between amorphous silica and largely crystalline hafnia", "design": {"dopant": "Ra", "codopant": "Be", "share": 50}, "added_cations_1e14_per_cm2": {"Be": 3.63, "Ra": 3.63}, "method": "Learned potentials made this structure. NEP89 quenched the two films, and PET-MAD relaxed them, and then, with every mass set to 25 u, melted the middle of the stack at 5000 K, held it at 3200 K for 4.5 ps, cooled it to 1400 K in 9 ps and then to 100 K, and relaxed it. r²SCAN at 500 eV (PAW, Γ point, dipole correction) then relaxed it for up to 12 steps, towards 0.12 eV/Å. Atoms tagged 0 stayed where the potentials put them, and those tagged 2 moved as one body. The undoped stacks' and crystalline oxides' values were calculated beforehand in the DFT code, with the same PAW files. A threshold shift is the vacuum step of a blank, which is the same stack with a layer of HfO₂, less this stack's.", "check_against_measurements": "This method missed its check: for six elements, differences between mean shifts were 0.32 V off, where 0.25 was allowed and predicting no change gives 0.44. That supports a large change's direction, and not its size. The other quantities are unchecked. No measured shift was compared for Be. No measured shift was compared for Ra.", "limits": "There is no silicon channel, gate metal or fixed charge, and the layer was put at the interface by hand. The potentials have no explicit long-range electrostatics. PET-MAD's energies favour large dipoles more than r²SCAN's do, so it probably exaggerates differences between layers. The slab's free faces can set its gap. The melt's height is fixed by an assumed volume for each oxide, which the added thickness mostly repeats.", "note": "This is one small glass. Its step scatters from glass to glass by 0.6 to 1.2 V, depending on the layer, so only the mean of many is a prediction. A state's shares are as the DFT code divides it among the atoms, and another division would give other shares.", "zero_of_the_shifts": "The blank only adds HfO₂ to HfO₂, which should shift nothing, yet its vacuum step lies 0.26 ± 0.05 V from that of the stack with no layer, for an unknown cause. So the zero of these shifts is unsure by about that much, and those from the blank were mostly more negative than the measured ones.", "threshold_shift_of_all_cells_V": {"mean": -0.628, "standard_error": 0.077, "cells": 128, "mean_from_the_stack_with_no_layer": -0.363}, "r2SCAN": {"vacuum_step_hafnia_less_silica_eV": -0.643, "slab_gap_eV": 3.853, "highest_filled_state_shares": {"O": 0.91, "Si": 0.0, "Hf": 0.04, "Ra": 0.04, "Be": 0.02}, "lowest_empty_state_shares": {"O": 0.56, "Si": 0.01, "Hf": 0.36, "Ra": 0.06, "Be": 0.01}, "threshold_shift_V": -1.179, "largest_force_left_eV_per_angstrom": 0.559, "dopants": {"Be": {"effective_coordination_number": 3.16, "oxygen_bond_angstrom": 1.567, "share_of_its_oxygens_on_Si": 0.58, "share_of_its_oxygens_on_Hf": 0.42}, "Ra": {"effective_coordination_number": 6.05, "oxygen_bond_angstrom": 2.87, "share_of_its_oxygens_on_Si": 0.25, "share_of_its_oxygens_on_Hf": 0.92}}, "Si_O_Si_bridges": 41, "oxygens_on_one_Si": 14, "O_O_bonds": 0}, "structure_from_the_learned_potentials": {"cell_angstrom": [10.5, 10.5, 29.0], "elements": "O O Si O O O O O O Si Si Si Si O O Si O Si O O O Si Si O O Si O O Si O O O O Si O Si Si O O Si O O O O O O O O Si O O O Si O O O O Si Si Si Si O Si Si O O O O O Si O O Hf O O Hf O Hf Hf O O O Hf Hf O O Hf O Hf O Hf O O O Hf O Hf O O O O O Hf O O O O O O O O O O O O O O O O Hf O O Hf Hf O O O Hf O O Hf Hf O O O Hf O O Hf Hf O Hf Hf Hf O O O Ra O Be Ra Be Be O O Ra O Be O Ra", "tags": "1100100101001000111011101110101010011110011010010110010101100001001110102121212121212111222222121111122122221112111121111112112222112222122121221111111111111111", "positions_angstrom": [[3.244, 2.304, 12.705], [3.431, 8.829, 12.323], [0.344, 5.976, 6.294], [9.718, 9.804, 5.482], [3.302, 4.296, 10.069], [4.152, 6.838, 7.981], [7.251, 0.693, 5.367], [7.169, 7.594, 10.527], [0.529, 8.757, 7.601], [8.572, 10.474, 10.613], [0.458, 9.596, 8.973], [3.5, 6.407, 6.554], [4.634, 9.546, 13.196], [6.832, 5.11, 6.844], [0.654, 3.058, 8.025], [5.507, 4.121, 6.712], [7.163, 0.028, 9.824], [8.827, 4.69, 12.846], [7.788, 5.332, 9.249], [6.113, 8.684, 7.986], [2.991, 2.091, 8.572], [4.084, 3.097, 9.281], [7.898, 6.182, 10.584], [4.323, 5.068, 6.097], [1.554, 8.918, 10.011], [2.979, 9.231, 10.772], [4.319, 10.145, 17.618], [5.189, 3.599, 8.22], [1.406, 2.04, 8.974], [5.562, 2.706, 5.84], [8.398, 9.38, 11.907], [8.28, 10.356, 7.57], [1.654, 6.241, 14.501], [6.818, 10.139, 8.253], [4.544, 0.043, 5.45], [1.782, 4.293, 10.717], [8.181, 0.071, 15.884], [7.612, 5.319, 11.958], [9.508, 9.38, 9.778], [5.759, 1.071, 6.004], [3.595, 9.379, 7.601], [4.228, 8.619, 9.955], [4.775, 2.232, 10.504], [9.48, 6.137, 7.223], [0.942, 5.436, 10.007], [8.721, 3.647, 7.574], [3.735, 7.748, 5.592], [6.586, 10.47, 16.003], [0.486, 8.895, 5.967], [1.314, 2.721, 10.459], [9.412, 6.864, 10.745], [1.92, 6.02, 6.771], [4.563, 8.34, 8.405], [1.702, 4.608, 12.368], [1.916, 9.595, 5.522], [6.187, 8.994, 13.337], [0.292, 7.362, 5.397], [7.594, 9.816, 13.294], [3.887, 1.391, 11.569], [8.717, 0.44, 6.098], [3.476, 9.358, 5.972], [0.119, 4.393, 5.815], [10.071, 3.192, 6.809], [1.006, 5.966, 13.018], [9.642, 1.796, 6.097], [0.574, 0.648, 8.597], [1.134, 7.189, 12.025], [2.903, 0.359, 10.799], [4.927, 0.456, 12.423], [8.234, 5.179, 7.711], [9.39, 1.176, 11.178], [5.866, 0.78, 7.6], [6.676, 5.771, 22.107], [8.243, 3.683, 14.022], [4.927, 6.885, 21.816], [6.434, 5.922, 17.289], [6.674, 4.398, 23.579], [4.935, 4.025, 19.531], [1.428, 3.108, 23.207], [5.946, 8.222, 18.373], [3.178, 4.399, 23.578], [3.36, 8.315, 19.682], [8.427, 8.358, 23.203], [1.551, 4.726, 15.795], [1.429, 9.613, 21.62], [10.265, 0.135, 19.903], [8.304, 4.244, 19.528], [0.704, 2.735, 18.518], [3.175, 5.771, 22.104], [3.176, 9.648, 23.579], [10.177, 0.525, 22.103], [10.176, 4.401, 23.58], [3.177, 1.958, 23.633], [6.677, 7.208, 23.632], [1.672, 9.552, 19.479], [1.428, 4.362, 21.623], [3.025, 6.869, 18.336], [10.13, 5.216, 19.958], [8.997, 10.12, 17.214], [3.074, 5.622, 20.018], [6.501, 7.334, 15.981], [8.425, 4.363, 21.624], [8.427, 3.107, 23.206], [1.227, 0.098, 17.71], [10.177, 1.959, 23.631], [3.176, 7.207, 23.629], [4.927, 1.636, 21.816], [10.177, 7.21, 23.631], [1.219, 7.919, 18.367], [2.581, 3.271, 15.017], [6.76, 3.049, 20.119], [8.425, 9.612, 21.619], [0.734, 1.708, 13.722], [8.593, 9.571, 14.589], [8.534, 2.614, 18.137], [6.562, 4.321, 16.057], [8.426, 6.887, 21.815], [4.644, 5.372, 17.974], [7.555, 0.929, 13.187], [8.437, 3.59, 16.282], [3.182, 0.332, 19.956], [6.525, 0.387, 19.83], [9.44, 1.977, 13.052], [6.676, 0.522, 22.106], [1.867, 5.205, 17.689], [10.27, 4.115, 15.848], [10.176, 9.651, 23.572], [1.428, 8.358, 23.203], [4.926, 9.609, 21.622], [1.428, 1.639, 21.816], [10.067, 1.153, 18.236], [1.501, 4.261, 19.541], [4.928, 4.36, 21.621], [6.677, 1.958, 23.632], [6.677, 9.649, 23.578], [4.927, 8.355, 23.205], [3.162, 3.125, 19.566], [8.426, 1.638, 21.815], [3.176, 0.522, 22.107], [5.257, 8.872, 16.354], [1.426, 6.888, 21.814], [4.912, 9.659, 19.448], [10.176, 5.773, 22.107], [4.928, 3.106, 23.205], [6.775, 5.602, 19.731], [8.733, 1.597, 15.586], [9.616, 3.605, 11.976], [8.511, 8.284, 19.195], [8.336, 5.217, 17.669], [6.413, 1.842, 19.213], [3.178, 1.844, 17.314], [8.586, 8.179, 10.802], [2.07, 2.484, 13.7], [3.585, 7.664, 16.59], [9.905, 5.756, 13.41], [5.612, 2.675, 14.188], [5.419, 2.506, 18.225], [0.444, 6.654, 10.726], [4.1, 9.68, 14.711], [1.423, 8.92, 15.426]]}, "structure_after_r2SCAN": {"cell_angstrom": [10.5, 10.5, 29.0], "elements": "O O Si O O O O O O Si Si Si Si O O Si O Si O O O Si Si O O Si O O Si O O O O Si O Si Si O O Si O O O O O O O O Si O O O Si O O O O Si Si Si Si O Si Si O O O O O Si O O Hf O O Hf O Hf Hf O O O Hf Hf O O Hf O Hf O Hf O O O Hf O Hf O O O O O Hf O O O O O O O O O O O O O O O O Hf O O Hf Hf O O O Hf O O Hf Hf O O O Hf O O Hf Hf O Hf Hf Hf O O O Ra O Be Ra Be Be O O Ra O Be O Ra", "tags": "1100100101001000111011101110101010011110011010010110010101100001001110102121212121212111222222121111122122221112111121111112112222112222122121221111111111111111", "positions_angstrom": [[3.236, 2.402, 12.681], [3.41, 8.799, 12.283], [0.344, 5.976, 6.294], [9.718, 9.804, 5.482], [3.336, 4.276, 10.131], [4.152, 6.838, 7.981], [7.251, 0.693, 5.367], [7.148, 7.549, 10.361], [0.529, 8.757, 7.601], [8.572, 10.424, 10.608], [0.458, 9.596, 8.973], [3.5, 6.407, 6.554], [4.621, 9.506, 13.163], [6.832, 5.11, 6.844], [0.654, 3.058, 8.025], [5.507, 4.121, 6.712], [7.158, 0.01, 9.816], [8.679, 4.582, 12.794], [7.776, 5.24, 9.244], [6.113, 8.684, 7.986], [2.991, 2.104, 8.586], [4.106, 3.075, 9.308], [7.858, 6.145, 10.542], [4.323, 5.068, 6.097], [1.552, 8.96, 10.028], [2.986, 9.286, 10.764], [4.4, 9.768, 17.52], [5.189, 3.599, 8.22], [1.399, 2.039, 8.98], [5.562, 2.706, 5.84], [8.423, 9.213, 11.778], [8.28, 10.356, 7.57], [1.467, 6.015, 14.576], [6.818, 10.139, 8.253], [4.544, 0.043, 5.45], [1.778, 4.286, 10.71], [8.236, -0.201, 15.716], [7.485, 5.336, 11.932], [9.486, 9.333, 9.693], [5.759, 1.071, 6.004], [3.595, 9.379, 7.601], [4.222, 8.646, 9.94], [4.814, 2.227, 10.521], [9.48, 6.137, 7.223], [0.997, 5.467, 9.997], [8.721, 3.647, 7.574], [3.735, 7.748, 5.592], [6.706, 9.986, 16.025], [0.486, 8.895, 5.967], [1.288, 2.738, 10.444], [9.38, 6.792, 10.683], [1.92, 6.02, 6.771], [4.563, 8.34, 8.405], [1.664, 4.58, 12.362], [1.916, 9.595, 5.522], [6.141, 8.859, 13.184], [0.292, 7.362, 5.397], [7.572, 9.652, 13.125], [3.938, 1.423, 11.643], [8.717, 0.44, 6.098], [3.476, 9.358, 5.972], [0.119, 4.393, 5.815], [10.071, 3.192, 6.809], [0.863, 5.86, 13.064], [9.642, 1.796, 6.097], [0.574, 0.648, 8.597], [1.024, 7.122, 12.119], [2.945, 0.406, 10.825], [4.892, 0.456, 12.52], [8.234, 5.179, 7.711], [9.468, 1.089, 11.114], [5.866, 0.78, 7.6], [6.79, 5.382, 21.963], [7.988, 3.589, 13.885], [5.041, 6.496, 21.672], [6.324, 5.714, 17.116], [6.788, 4.009, 23.435], [5.043, 3.656, 19.4], [1.542, 2.718, 23.063], [6.09, 7.776, 18.078], [3.291, 4.01, 23.434], [3.461, 7.976, 19.52], [8.541, 7.969, 23.059], [1.206, 4.455, 15.821], [1.543, 9.224, 21.476], [10.415, -0.106, 19.735], [8.35, 3.918, 19.383], [0.826, 2.521, 18.106], [3.289, 5.382, 21.96], [3.29, 9.259, 23.435], [10.291, 0.136, 21.959], [10.29, 4.012, 23.436], [3.291, 1.568, 23.49], [6.791, 6.818, 23.488], [1.812, 9.325, 19.315], [1.542, 3.973, 21.479], [2.993, 6.551, 18.223], [10.202, 4.827, 19.804], [9.262, 9.895, 16.921], [3.108, 5.267, 19.885], [6.125, 6.833, 15.521], [8.539, 3.974, 21.48], [8.541, 2.718, 23.062], [1.426, -0.125, 17.577], [10.291, 1.57, 23.487], [3.29, 6.818, 23.485], [5.041, 1.247, 21.672], [10.291, 6.821, 23.487], [1.208, 7.678, 18.298], [2.388, 3.213, 14.958], [6.883, 2.674, 20.062], [8.539, 9.223, 21.475], [0.641, 1.67, 13.591], [8.586, 9.34, 14.385], [8.607, 2.278, 17.989], [6.307, 4.078, 15.887], [8.54, 6.498, 21.671], [4.647, 5.07, 17.897], [7.566, 0.729, 12.921], [8.122, 3.239, 16.124], [3.38, -0.02, 19.849], [6.628, 0.021, 19.674], [9.303, 1.892, 13.002], [6.79, 0.133, 21.962], [1.759, 4.99, 17.62], [9.919, 3.87, 15.662], [10.29, 9.262, 23.428], [1.542, 7.969, 23.059], [5.04, 9.22, 21.478], [1.542, 1.25, 21.672], [10.223, 0.886, 18.043], [1.608, 3.872, 19.384], [5.042, 3.971, 21.477], [6.791, 1.568, 23.488], [6.791, 9.26, 23.434], [5.041, 7.966, 23.061], [3.277, 2.769, 19.354], [8.54, 1.249, 21.671], [3.29, 0.133, 21.963], [5.242, 8.544, 16.171], [1.54, 6.498, 21.67], [5.044, 9.274, 19.288], [10.29, 5.384, 21.963], [5.042, 2.717, 23.061], [6.827, 5.245, 19.721], [8.589, 1.352, 15.32], [9.467, 3.541, 11.884], [8.76, 7.899, 19.083], [8.155, 4.901, 17.513], [6.6, 1.504, 19.089], [3.476, 1.578, 16.924], [8.589, 8.131, 10.602], [1.975, 2.44, 13.616], [3.542, 7.353, 16.494], [9.759, 5.639, 13.368], [5.043, 4.562, 13.683], [5.655, 2.227, 18.083], [0.416, 6.619, 10.772], [4.082, 9.478, 14.679], [1.414, 8.704, 15.407]]}, "run_times": ["melt and quench of 2 cells with the learned potential PET-MAD, 64 runs (160 atoms): 2,158 to 6,108 s each on 4 vCPUs (AMD EPYC, Intel Xeon).", "r²SCAN relaxation, 128 runs (160 atoms): 242 to 1,417 s each on 16 vCPUs (AMD EPYC, Intel Xeon).", "HSE06 single point, 4 runs (160 atoms): 644 to 973 s each on 16 vCPUs (AMD EPYC, Intel Xeon)."]}